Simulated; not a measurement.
{"formula": "MnZn6Ga2", "space_group": "C2/m", "property": "Bader charges", "method": {"name": "r²SCAN, with Bader's analysis of the density", "program": "our DFT code", "known_error": "In our tests on over 100 crystals, our DFT code's and VASP's mean charges of an element differed by 0.01 e in the median, and by about 0.3 e at most, in perchlorates, where our DFT code's match a calculation with all the electrons."}, "notes": ["A Bader charge is not an oxidation state: in a salt it's usually smaller, and in an alloy it also counts how the atoms share the space.", "Our own script averages the atoms' charges, and gives any maximum of the density on a bond between two like atoms of a non-metal or metalloid to those atoms.", "Electrons between the atoms, as in an electride, count as an atom's unless the density has a maximum there.", "The remaining notes are on the crystal's structure and ground state.", "r²SCAN can give a metal moments that are too large, or that the real one lacks, and can choose the wrong order."], "caution": "The crystal's structure or ground state is in some doubt; see the notes after the results.", "structure": {"cell": {"a": 11.661, "b": 3.86, "c": 6.128, "beta": 107.87}, "sites": [["Mn", "2a", 0, 0, 0], ["Zn", "4i", 0.1133, 0, 0.6649], ["Zn", "4i", 0.2242, 0, 0.3351], ["Zn", "4i", 0.3289, 0, -0.0047], ["Ga", "4i", 0.4459, 0, 0.6746]], "relaxed_in": "r²SCAN", "starting_structure": "a calculated one from the Alexandria database"}, "values": {"mean_charges_e": {"Mn": 0.46, "Zn": -0.01, "Ga": -0.18}, "mean_basin_volumes_Å3": {"Mn": 13.1, "Zn": 14.3, "Ga": 16.3}}, "ground_state": {"method": "r²SCAN", "program": "our DFT code", "energy_above_hull_meV_per_atom": 58, "magnetic_order": "antiferromagnetic"}, "notes_on_the_results": {"notes": ["The remaining notes are on the crystal's structure and ground state.", "In its magnetic order, a distortion strains the crystal by up to 0.7%, which is averaged out in the structure that is given."]}, "run_times": {"this_property": ["Our DFT code, r²SCAN single point with Bader charges (18 atoms, 336 k-points, spin-polarised): 1.7 min on 16 vCPUs (AMD EPYC)."]}}